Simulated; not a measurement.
{"formula": "MnCoRuGe", "space_group": "F-43m", "property": "orbital make-up of the electronic states", "method": {"name": "r²SCAN, with Löwdin's projections of the states", "program": "our DFT code", "known_error": "In our tests on 61 crystals, our DFT code and VASP agreed within 0.05 eV on a centre and 1 point on a share nine times in ten, but another choice of orbitals often changes a share by 10 to 60% of itself, and typically moves a centre by 0.1 eV, or by 0.3 for an early metal's d and 0.7 for a metal's p."}, "notes": ["Our DFT code projects the states on free atoms' orbitals, made orthogonal by Löwdin's method, and our own script averages over energy, so counts and shares are approximate.", "A shell's centre is the mean energy of the middle 80% of its filled states, over all its element's atoms, and its marks are the means around their 10% and 90% points. Its count includes its share of the bonds, so a formally empty shell has one too.", "Energies are from the Fermi level, and states are counted down to −12 eV, or −17 for Ge 4s and Ge 4p. A shell may have gaps between its marks, so its centre is a mean and needn't be a level. Weight in a distant band can pull a mark far out, and the centre too.", "Densities of states are of both spins, and are converged to about 5%, except beside narrow peaks and in dips. Those at the Fermi level are averaged over about 0.1 eV, so beside a steep edge they take in its tail.", "The rest of the states lies in shells that aren't named, such as most elements' outer s, or in no orbital, as between the atoms. Most metals' empty p shells aren't projected on, so their neighbours' counts and shares take in part of that weight.", "The remaining notes are on the crystal's structure and ground state.", "r²SCAN puts the magnetic metals Cr, Fe and Co too low in energy beside many of their compounds, so one that has been made can seem unstable, most of all where that element is among its competing phases.", "r²SCAN can give a metal moments that are too large, or that the real one lacks, and can choose the wrong order."], "caution": "The crystal's structure or ground state is in some doubt; see the notes after the results.", "values": {"filled_shells": {"Mn 3d": {"electrons_per_atom": 5.6, "centre_eV": -2.94, "lower_mark_eV": -5.0, "upper_mark_eV": -1.2}, "Co 3d": {"electrons_per_atom": 7.9, "centre_eV": -2.36, "lower_mark_eV": -4.4, "upper_mark_eV": -1.0}, "Ru 4d": {"electrons_per_atom": 7.6, "centre_eV": -2.99, "lower_mark_eV": -5.6, "upper_mark_eV": -1.1}, "Ge 4s": {"electrons_per_atom": 1.4, "centre_eV": -10.19, "lower_mark_eV": -11.3, "upper_mark_eV": -5.2}, "Ge 4p": {"electrons_per_atom": 3.1, "centre_eV": -4.76, "lower_mark_eV": -6.7, "upper_mark_eV": -1.7}}, "states_at_the_fermi_level_per_eV_per_atom": 0.34, "mean_states_per_eV_per_atom_in_ranges_from_the_fermi_level": {"−1.5 to 0 eV": 0.69, "−0.3 to 0 eV": 0.41, "0 to 0.3 eV": 0.32, "0 to 1.5 eV": 0.55}, "shares_at_the_fermi_level_percent": {"Ru 4d": 33, "Mn 3d": 24, "Co 3d": 24, "Ge 4p": 10, "Ge 4s": 1, "the rest": 8}, "states_at_the_fermi_level_per_eV_per_atom_of_its_element": {"Mn 3d": 0.34, "Co 3d": 0.33, "Ru 4d": 0.45, "Ge 4s": 0.018, "Ge 4p": 0.14}}, "structure": {"cell": {"a": 5.888}, "sites": [["Mn", "4a", 0, 0, 0], ["Co", "4c", 0.25, 0.25, 0.25], ["Ru", "4d", 0.75, 0.75, 0.75], ["Ge", "4b", 0.5, 0.5, 0.5]], "relaxed_in": "r²SCAN", "starting_structure": "a calculated one from the Open Quantum Materials Database"}, "ground_state": {"method": "r²SCAN", "program": "our DFT code", "energy_above_hull_meV_per_atom": 58, "magnetic_order": "antiferromagnetic", "kind_of_order_is_decided_in_this_method": false}, "notes_on_the_results": {"notes": ["Within 1.5 eV of the Fermi level the density of states, per eV and atom and averaged over about 0.1 eV, is highest (1.33) at the lower end of that range. Within 1.5 eV of the Fermi level it is lowest (0.29) at −0.50 eV.", "The remaining notes are on the crystal's structure and ground state.", "The magnetic order is undecided, since the lowest states are too close to rank with confidence.", "In its magnetic order, a distortion strains the crystal by up to 0.7% and shifts atoms by up to 0.04 Å, which is averaged out in the structure that is given."]}, "run_times": {"this_property": ["Our DFT code, r²SCAN single point with density of states (8 atoms, 10×10×10 k-mesh, 19×19×19 k-mesh for the density of states, spin-polarised): 65 s on 16 vCPUs (AMD EPYC)."]}}